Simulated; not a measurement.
{"formula": "ThCr2Si2", "space_group": "I4/mmm", "property": "phonon-limited electrical resistivity", "method": {"name": "Harmonic phonons and their coupling to each spin's electrons by linear response in PBEsol, without spin–orbit coupling, and then the Boltzmann equation with the spins held in the ground state's order, whose result our own script scales to the converged plasma energies", "program": "dft", "known_error": "It leaves out magnons and disorder of the spins, and in our tests it gave 0.24 to 0.79 times the measured resistivities of seven magnets that are ordered at 300 K, and Fe's current a polarisation of 21%, against 77% measured in a film (arXiv:2412.20531)."}, "notes": ["The mesh of phonons stands for a supercell 11 Å wide.", "Magnons and disorder of the spins are left out. They add to the resistivity and mix the two spins' currents, the more so the nearer the ordering temperature is, which isn't calculated here. Spin–orbit coupling, which mixes the spins, is left out too, and may matter with Th.", "A magnet's phonons are interpolated plainly, with no correction from the mesh for the Fermi surface, which can put λ a fifth or more off.", "These numbers are for spins that are held in order, which can itself make directions differ. If the real crystal orders only below 300 K, or not at all, then at 300 K its current isn't polarised, and any disordered moments may scatter more than the phonons do.", "It's in PBEsol since we don't run r²SCAN's linear response on magnets.", "The remaining notes are on the crystal's structure and ground state.", "r²SCAN can give a metal moments that are too large, or that the real one lacks, and can choose the wrong order.", "r²SCAN's large moments on Cr made several metals' volumes over 5% too large in our tests."], "caution": "Some of these results are doubtful; see the notes after them.", "values": {"resistivity_300K_microohm_cm": 97, "resistivity_by_axis_300K_microohm_cm": {"a": 88, "c": 120}, "current_weighted_mean_free_path_300K_nm": 2.9, "size_of_the_currents_spin_polarisation_percent": 0, "carriers_by_spin": {"each": {"plasma_energy_eV": 1.7, "states_at_fermi_level_per_eV_per_atom": 0.53, "electron_phonon_coupling_lambda": 0.56, "transport_electron_phonon_coupling": 0.57}}}, "structure": {"cell": {"a": 4.141, "c": 10.472}, "sites": [["Th", "2a", 0, 0, 0], ["Cr", "4d", 0, 0.5, 0.25], ["Si", "4e", 0, 0, 0.3845]], "relaxed_in": "r²SCAN", "starting_structure": "a calculated one from the Materials Project"}, "ground_state": {"method": "r²SCAN", "program": "dft", "energy_above_hull_meV_per_atom": 0, "magnetic_order": "antiferromagnetic"}, "notes_on_the_results": {"notes": ["The values aren't for the structure given, but for the one to which it relaxes again in PBEsol, where its volume is 6.6% smaller. The moments within its atoms' spheres are 34% below the ground state's.", "The resistivity that is given without an axis is the inverse of the conductivity's mean over directions, any mean free path is a mean too, and each plasma energy a root mean square. The mean free path is so short that a real crystal's resistivity would begin to saturate.", "The two spins conduct alike along every direction, so the current isn't polarised.", "Any mean free path isn't scaled to the converged plasma energies, and its convergence wasn't checked. With an eighth of the points on the mesh for the Fermi surface, the resistivity differs by up to 2%. For any spin that carries much of the current, the full mesh's density of states is within 3% of the converged one. The phonons' own mesh wasn't refined. At q = (0.5, 0, 0.5) in the reciprocal axes of the cell that is given, where a distortion would double the primitive cell, the phonons are merely interpolated, so an instability there could be missed."]}, "run_times": {"this_property": ["PBEsol single point, 2 runs (5 atoms, spin-polarised): 4 s (128 k-points) and 9 s (1,125 k-points) on 4 vCPUs (AMD EPYC).", "PBEsol relaxation (5 atoms, 512 k-points, spin-polarised, 7 steps): 12 s on 4 vCPUs (AMD EPYC).", "PBEsol DFPT electron–phonon coupling with its ground state and Boltzmann resistivity (5 atoms, 432 k-points, 16-point q-mesh, 8,192-point fine k- and q-mesh, spin-polarised): 19 min on 16 vCPUs (Intel Xeon).", "Together these used 5.1 vCPU-hours."]}}